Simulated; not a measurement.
{"formula": "CaTaVIr2", "space_group": "I-4m2", "property": "magnetic ground state among collinear orders", "method": {"name": "r²SCAN", "program": "dft", "known_error": "On metals of V to Ni other than oxides and halides in our tests, it told rightly whether a magnet has a net moment or is an antiferromagnet in 82 of 96, made strong magnets' net moments 14% too large on average, and gave moments to 13 of 22 that have no magnetic order. Its competing phases and elements may have used any of our builds. Put on one zero, their energies agreed within 0.13 meV per atom in nine of ten, but about one magnetic run in fifty ended in another state."}, "notes": ["The values leave out spin–orbit coupling."], "structure": {"cell": {"a": 4.321, "c": 10.387}, "sites": [["Ca", "2a", 0, 0, 0], ["Ta", "2c", 0, 0.5, 0.25], ["V", "2d", 0, 0.5, 0.75], ["Ir", "4e", 0, 0, 0.3748]], "relaxed_in": "r²SCAN", "starting_structure": "a calculated one from the Alexandria database"}, "values": {"magnetic_order": "none", "kind_of_order_is_decided_in_this_method": true, "net_moment_μB_per_formula_unit": 0.0}, "ground_state": {"method": "r²SCAN", "program": "dft", "energy_above_hull_meV_per_atom": 77}, "notes_on_the_results": {"notes": ["No lower state came from starting with parallel or opposed spins. The first, coarse run had moments, which died in the relaxation."]}}